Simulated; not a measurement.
{"formula": "Sr2CuO2(CO3)", "space_group": "I-42m", "property": "band gap", "method": {"name": "HSE06, without phonons or spin–orbit coupling", "program": "dft", "known_error": "In our tests on nine magnetic oxides of copper, HSE06's gap was always wider than the measured one, by 1.4 eV on average."}, "notes": ["The least direct gap is taken within one spin.", "Excitations within a partly filled d shell can absorb light far below this gap.", "Coordinates of k are in the reciprocal axes of the conventional cell.", "The remaining notes are on the crystal's structure and ground state.", "r²SCAN can choose the wrong magnetic order, or give one to a crystal that really has none."], "values": {"band_gap_eV": 2.63, "gap_type": "indirect", "valence_top_at": "zone-boundary point k = (0.5, 0, 0.5)", "conduction_bottom_at": "zone-boundary point k = (0.5, 0.5, 0.5)", "least_direct_gap_eV": 3.54, "least_direct_gap_at": "zone-boundary point k = (0.5, 0, 0.5)", "sizes_of_the_largest_moments_within_atomic_spheres_μB": {"Cu": 0.68}}, "structure": {"cell": {"a": 5.498, "c": 15.173}, "sites": [["Sr", "8h", 0, 0.5, 0.1126], ["Cu", "2a", 0, 0, 0], ["Cu", "2b", 0, 0, 0.5], ["C", "4e", 0, 0, 0.246], ["O", "4e", 0, 0, 0.161], ["O", "8i", 0.1439, 0.1439, 0.2877], ["O", "8i", 0.2478, 0.2478, 0.5039]], "relaxed_in": "r²SCAN", "starting_structure": "a calculated one from the Alexandria database"}, "ground_state": {"method": "r²SCAN", "program": "dft", "energy_above_hull_meV_per_atom": 31, "band_gap_eV": 0.38, "magnetic_order": "ferrimagnetic"}, "notes_on_the_results": {"notes": ["Both edges belong to the spin of the negative moments.", "The remaining notes are on the crystal's structure and ground state.", "Another structure of this formula, one from the Materials Project in space group I-4, lies 8 meV per atom below the crystal.", "Its opposed Cu moments are equal, as in an antiferromagnet, and it counts as ferrimagnetic only because no symmetry relates their sites."]}, "run_times": {"this_property": ["HSE06 single point with band energies (18 atoms, 32 k-points, bands at 2 k-points, spin-polarised): 48 s on 16 vCPUs (AMD EPYC)."]}}